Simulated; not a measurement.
{"formula": "Ag5F7", "space_group": "P-1", "property": "Bader charges", "method": {"name": "r²SCAN, with Bader's analysis of the density", "program": "our DFT code", "known_error": "In our tests on over 100 crystals, our DFT code's and VASP's mean charges of an element differed by 0.01 e in the median, and by about 0.3 e at most, in perchlorates, where our DFT code's match a calculation with all the electrons."}, "notes": ["Sites are numbered by element in the order of the structure's list, and are given only where an element's atoms differ by 0.05 e or more.", "A Bader charge is not an oxidation state: in a salt it's usually smaller, and in an alloy it also counts how the atoms share the space.", "Our own script averages the atoms' charges, and gives any maximum of the density on a bond between two like atoms of a non-metal or metalloid to those atoms.", "The remaining notes are on the crystal's structure and ground state.", "r²SCAN can choose the wrong magnetic order, or give one to a crystal that really has none."], "caution": "The crystal's structure or ground state is in some doubt; see the notes after the results.", "values": {"mean_charges_e": {"Ag": 0.97, "F": -0.7}, "charges_of_unlike_sites_e": {"Ag1": 1.16, "Ag2": 1.01, "Ag3": 0.85}, "mean_basin_volumes_Å3": {"Ag": 16.8, "F": 12.7}}, "structure": {"cell": {"a": 3.348, "b": 5.68, "c": 9.579, "alpha": 104.77, "beta": 92.27, "gamma": 100.23}, "sites": [["Ag", "1a", 0, 0, 0], ["Ag", "2i", 0.14, 0.2248, 0.417], ["Ag", "2i", 0.3426, 0.5983, 0.1935], ["F", "1f", 0.5, 0, 0.5], ["F", "2i", -0.0376, 0.9387, 0.2097], ["F", "2i", 0.209, 0.4997, 0.6362], ["F", "2i", 0.2943, 0.6917, 0.9497]], "relaxed_in": "r²SCAN", "starting_structure": "a calculated one from the Alexandria database"}, "ground_state": {"method": "r²SCAN", "program": "our DFT code", "energy_above_hull_meV_per_atom": 2, "magnetic_order": "antiferromagnetic"}, "notes_on_the_results": {"notes": ["The remaining notes are on the crystal's structure and ground state.", "Without a U, the gap in r²SCAN of a compound with moments on an open d shell can be several times too narrow."]}, "run_times": {"this_property": ["Our DFT code, r²SCAN single point with Bader charges (24 atoms, 320 k-points, spin-polarised): 1.9 min on 16 vCPUs (AMD EPYC)."]}}